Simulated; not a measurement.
{"fragment": "SiH2CH3", "formula": "SiCH5", "face": "C54-TiSi₂(111)", "about": "Part of a network of reactions for the thermal atomic layer deposition of TiSi2 on itself. The slab was cut from the crystal at rev-vdW-DF2's lattice (a = 4.805, b = 8.267, c = 8.541 Å), and is 6.9 Å thick, with its lowest 42% of atoms held and Si outermost. In rev-vdW-DF2 it had the lowest surface energy of 26 endings of 9 low-index faces that aren't polar, each in its smallest cell, at chemical potentials midway between those of the film's equilibria with its two neighbouring solids. In rev-vdW-DF2's tests of this slab with Cl, CO and an adatom, a finer k-mesh than the energies' moved an energy of adsorption by up to 0.01 eV (1.1%), a wider cell (where the site was the same) by 0.006 eV (0.5%), and more held layers by 0.04 eV (3.5%), where the percentages are of those energies' mean size. The film is taken to be this form of the crystal, though it may grow in another, or be amorphous.", "method": "Plane-wave PAW DFT. rev-vdW-DF2 made the structures and vibrations, from starts that learned potentials proposed, and r²SCAN+rVV10, optB88-vdW and RPBE are single points on those structures. optB88-vdW is close kin to rev-vdW-DF2, so their agreement shows little, and RPBE has no dispersion, so it binds large fragments too weakly. A star marks what is adsorbed. Each fragment is alone in its cell on a clean face, where a film that grows is crowded and rough. Energies are electronic, with no zero-point energy unless they say so. The slab is Ti24Si48, with its lowest 30 atoms held, in a cell of 1.36 nm² by 22.5 Å, with a dipole correction. Its k-mesh is 2×2 shifted for structures and 3×3 for energies, which are extrapolated from a Gaussian smearing of 0.2 eV. Each energy had a search for lower electronic states. rev-vdW-DF2's also tested for a magnet, and the other methods have spin only where it found one. Free molecules and solids were relaxed in rev-vdW-DF2 too, in cells and meshes of their own, and each method has one cutoff for them and the slab. Atoms count as bonded within 1.22 times the sum of their covalent radii plus 0.1 Å, and hollows of different stacking aren't told apart. Wavenumbers are with the slab held still, so by the reduced mass the stretch of a bond to one of its atoms is too low, by up to about half where that atom is much the lighter.", "search": "The learned potential PET-MAD relaxed 40 starts, which were made by docking it at random sites. It then tried 16 changes to the lowest. Another learned potential relaxed 96 more starts. DFT relaxed 5 of the proposed structures.", "known_errors": ["Against 9 binding energies of H, O and small molecules on Ru, Rh and Ir, derived from measurements, the mean absolute error was 0.33 eV (29% of the mean size) in rev-vdW-DF2, 0.49 (43%) in r²SCAN+rVV10, 0.33 (29%) in optB88-vdW and 0.29 (25%) in RPBE. In rev-vdW-DF2, all of them were too strong. RPBE's error is mostly that of NH₃ and two alkanes, which it binds too weakly or not at all. In rev-vdW-DF2, 7 differences between them of over 0.2 eV (0.61 on average) were 25% off, and 100% had the right sign. So rev-vdW-DF2 missed our pass mark (0.2 eV and 25%, with differences under 50% off and 85% right in sign). Trends between faces are barely tested. No measured case had a halogen, a precursor or a large ligand, or was on Mo or a compound.", "A random 75 early fragments were searched again, about three times as hard and from another seed. In rev-vdW-DF2 that found a state over 0.1 eV lower (3% of a mean formation energy) in 6 of them, by at most 0.8 eV. The larger ones among them had had about 50 to 65 starts on PET-MAD, where later ones have 112."], "formation_energy_eV": {"reaction": "CH4(g) + SiH4(g) → SiH2CH3* + 1.5 H2(g)", "rev-vdW-DF2": -0.29, "r²SCAN+rVV10": -0.3, "optB88-vdW": -0.25, "RPBE": 0.34, "range": "0.64 eV, 217% of their mean size (0.05 eV without RPBE)", "signs": "differ, but only by RPBE's"}, "in_rev-vdW-DF2": {"bonded": "Si to 1 Si and 1 Ti; H to 1 Ti", "bonds_to_the_slab_Å": {"Si5–Si(s)": [2.31], "Si5–Ti(s)": [2.87], "H7–Ti(s)": [1.97]}, "own_bonds_Å": {"C1–H2": 1.1, "C1–H3": 1.1, "C1–H4": 1.1, "C1–Si5": 1.87, "Si5–H6": 1.5, "Si5–H7": 1.57}, "bader_charge_e": -0.01, "bader_charges_e": {"C1": -0.73, "H2": 0.03, "H3": 0.03, "H4": 0.03, "Si5": 1.93, "H6": -0.63, "H7": -0.66}, "work_function_eV": {"clean": 4.68, "with_it": 4.34}, "d_band_centre_of_the_bonded_atoms_when_clean_eV": 1.13, "largest_move_of_a_slab_atom_Å": 0.36, "wavenumbers_cm-1": "53 84 106 151 183 292 431 589 673 705 774 856 1118 1231 1397 1399 1692 2131 2940 3019 3026", "poses_and_their_eV_above_it_on_the_structures_mesh": [["Si to 1 Si and 1 Ti; H to 1 Ti", 0.0], ["Si to 1 Si and 1 Ti; H to 1 Ti", 0.02]], "structure_Å": "C1 0.00 0.00 2.81; H2 -0.60 -0.60 3.50; H3 0.60 0.71 3.39; H4 -0.68 0.57 2.15; Si5 1.11 -1.11 1.79; H6 2.03 -1.94 2.63; H7 2.14 -0.22 1.02; Ti(s) 1.76 -0.39 -0.91; Si(s) 0.18 -2.37 0.10"}, "run_times": ["a search for a fragment's poses with the learned potential PET-MAD (79 atoms): 230 s on 16 vCPUs (AMD EPYC).", "relaxations with a learned potential, and not DFT (79 atoms): 13 s on one shared H100.", "rev-vdW-DF2 relaxation of a slab, 6 runs (72 to 79 atoms): 25 to 116 s each on 16 vCPUs (AMD EPYC).", "rev-vdW-DF2 single point on a slab, with a search for lower electronic states, 3 runs (72 to 79 atoms): 15 to 267 s each on 16 vCPUs (AMD EPYC).", "r²SCAN+rVV10 single point on a slab, with a search for lower electronic states, 2 runs (72 to 79 atoms): 68 to 175 s each on 16 vCPUs (AMD EPYC).", "optB88-vdW single point on a slab, with a search for lower electronic states, 2 runs (72 to 79 atoms): 23 to 48 s each on 16 vCPUs (AMD EPYC).", "RPBE single point on a slab, with a search for lower electronic states, 2 runs (72 to 79 atoms): 31 to 37 s each on 16 vCPUs (AMD EPYC).", "rev-vdW-DF2 force constants of an adsorbate by finite differences in the DFT code, 2 runs (79 atoms): 284 to 477 s each on 16 vCPUs (AMD EPYC)."]}